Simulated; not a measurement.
{"property": "core-level binding energies and their shifts (XPS)", "surface": "bare MgO(100)", "species": "GaMe3 (trimethylgallium), adsorbed whole. Its Ga is bonded to 1 O of the surface.", "structure_from": "r²SCAN+rVV10 in our DFT code relaxed it, after a search with a learned potential. It's the lowest structure found in which the adsorbate stays whole, and its reactions, which may lead lower, weren't searched for. In that functional it lies at -1.41 eV from the clean slab and the free adsorbate.", "series": ["Core levels after adsorption of the compounds MMe3 on bare MgO(100), changing the central atom M", "Core levels after adsorption of GaMe3 on bare oxides, changing the oxide"], "slab": "The slab was cut from the bulk crystal, with 3 planes, of which the lowest is held. Its back is bare and relaxed. Here its cell has 48 Mg, 48 O, Ga, 3 C and 9 H in all, on 1.41 nm², which makes 0.71 of the added species per nm².", "definition": "A binding energy is the energy that takes one electron out of that atom's core shell, with the other electrons relaxed and the nuclei held, as in the main line of an X-ray photoelectron spectrum (XPS). It counts from the clean face's vacuum level, with the substrate's own lines held where they are on the clean face, as spectra are aligned in practice. A measured spectrum counts from the sample's Fermi level, and so lies several eV lower, so it's the distances between the lines here, the substrate's included, that compare with one. A shift is this line less the other, so that a positive one is a higher binding energy. Its initial-state part is the change in the depth of the shell's Kohn–Sham level without a hole, and its final-state part is the rest, which is negative where the hole is better screened. Satellites, multiplets and vibrations are left out.", "method": "Plane-wave PAW DFT in VASP 6.6.1, in r²SCAN, HSE06 and PBEsol, all on that one structure, with a cutoff of 450 eV, real-space projectors, Gaussian smearing of 0.05 eV, the Γ point, and the Coulomb kernel cut off across the vacuum. The PAW files are Mg_GW, O, Ga_d, C and H. Each energy is the difference of two self-consistent total energies, with and without the hole (ΔSCF). The hole is spherical and has no spin, and the rest of the core is frozen. The runs have no spin. The electron leaves the slab. Our own classical correction turns the thin slab, with a hole in every cell, into a thick solid with one hole. It treats the hole as a charge in a layered dielectric (after Komsa and Pasquarello, Phys. Rev. Lett. 110, 095505, 2013), whose permittivity is the slab's own answer to a field in r²SCAN. With a hole the bands' fillings are held, with few or no empty bands, so VASP's warnings of too few bands and of their order are expected. The energy is minimised until a step gains under 3 meV, or for at most 16 steps (twice, if those still gain over 30), in PBEsol from the ground state's orbitals, and then in each other functional from the last one's. That aims at the state which grows out of the ground state, though where the hole pulls an empty level down, electrons can drift into it. Charges are Bader's, from critic2, and count the hole's own. They're only a rough guide to a shift, since a hole makes its atom's basin swell, and the border between two atoms of one element moves easily. So a species' gain of Bader electrons overstates what the hole draws from the slab, most of all where its atom is bonded to the surface. A bond here is a distance within about 0.4 Å of the sum of two covalent radii.", "scale": "The calculation gives only differences, so each functional is made to match one measured line of each element, which no shift depends on: Ga 2p3/2 at 1116.4 eV from the Fermi level in gallium (as given by the X-Ray Data Booklet), with HSE06 made to match r²SCAN on GaMe3 gas instead; C 1s at 290.84 eV in CH4 gas (as given by Wang and Chong, 2025); O 1s at 539.9 eV in H2O gas (as given by Ozaki et al., 2016); Mg 2p3/2 at 49.5 eV from the Fermi level in magnesium (as given by the X-Ray Data Booklet), with HSE06 made to match r²SCAN on MgCp2 gas instead. ", "known_errors": "Our lab check was on OH, water and small molecules on oxides, half of them on TiO₂. r²SCAN missed 14 measured shifts between two lines of one element in one sample by 0.30 eV on average, or 11% of their mean size (HSE06 by 0.31 eV and PBEsol by 0.29 eV), and by 1.1 at most, and had the right sign in 14 of the 14 of 0.2 eV or more. It missed 4 distances between lines of unlike elements by 0.34 eV on average, or 0.16% (HSE06 by 0.26 eV and PBEsol by 0.53 eV), and by 0.5 at most. That met our own marks. It had no case like this one, with such a species on this sort of substrate, so these values' errors may be larger. The scale of Ga and Mg is set in a metallic crystal, and carries over to other materials less well. On such scales r²SCAN's binding energies of gases were off from measurements by -0.1 to +0.1 eV for Sn, -1.2 to -0.3 eV for Ti, -1.1 to -0.3 eV for Cr, +0.3 to +0.4 eV for Fe and +0.2 to +0.9 eV for Co (at most 0.3%), and no other element was tested. A distance between such a line and another element's has that error too, and shifts between like compounds should be surer. On the molecules by which we chose the PAW files, r²SCAN's shifts differed on average from those of all-electron PySCF, whose whole core relaxes, by 0.04 eV for Ga (2%; 4 molecules; 0.29 eV in the final-state part alone), 0.05 eV for C (1%; 10 molecules; 0.03 eV in the final-state part alone), 0.03 eV for O (2%; 8 molecules; 0.05 eV in the final-state part alone) and 0.29 eV for Mg (12%; 4 molecules; 0.07 eV in the final-state part alone). In tests on a few insulators and semiconductors, a line moved by 0.03 eV on average and 0.16 at most with the holes twice as far apart, at the same coverage (21 holes, in PBEsol); by 0.03 eV on average and 0.10 at most with a thicker slab (9 holes, in PBEsol); by 0.01 eV on average and 0.08 at most with a finer k-mesh (15 holes, in PBEsol); by 0.03 eV on average and 0.13 at most with a cutoff of 600 eV and exact projectors (9 holes, in r²SCAN). Between our thin slabs of one compound, the distance of the substrate's own lines from each other varies by up to about 0.4 eV (0.7 in SrTiO₃). No shift of a surface species from a free molecule was checked against measurements, and such a one also has the error of the face's vacuum level. The lines are for this coverage, and include the field of the species in the other cells. In three PBEsol tests outside metals, a quarter of the coverage moved a line by 0.14 to 0.37 eV, or 14 to 27% of the species' change to the vacuum level. A line also depends on its structure: bonds 0.02 Å shorter moved one molecule's Hf 4f by 0.22 eV.", "substrate": {"about": "Its own lines are of a hole on one atom near the clean slab's middle, which is only 2 Å under its outermost atoms, moved by their initial-state shifts to the mean of that element's atoms there.", "binding_energy_eV": {"Mg 2p3/2": {"r²SCAN": 53.14, "HSE06": 53.14, "PBEsol": 53.01}, "O 1s": {"r²SCAN": 533.87, "HSE06": 533.69, "PBEsol": 534.04}}, "electronic_permittivity_in_the_slab's_middle_in_r²SCAN": 3.1, "change_of_the_vacuum_level_from_the_clean_face's_in_r²SCAN_eV": 0.35}, "lines": [{"line": "Ga 2p3/2", "atom": "Ga1", "which_is": "Ga in GaMe3, bonded to 3 C, and to O of the surface", "atoms_like_it_with_itself": 1, "bond_lengths_ang": {"C": [1.99, 1.99, 2.01], "surface O": [2.04]}, "height_over_the_clean_face's_outermost_heavy_atom_ang": 2.2, "binding_energy_eV": {"r²SCAN": 1120.94, "HSE06": 1120.9, "PBEsol": 1120.84}, "shifts": [{"from": "free GaMe3's Ga bonded to 3 C", "eV": {"r²SCAN": -2.22, "HSE06": -2.26, "PBEsol": -2.23}, "initial-state_part_in_r²SCAN_eV": -1.08, "final-state_part_in_r²SCAN_eV": -1.14}], "in_r²SCAN": {"bader_charge_without_and_with_the_hole_e": [1.31, 1.58], "species'_gain_of_bader_electrons_with_the_hole": 0.19, "correction_for_the_hole's_images_already_included_eV": 2.2}}, {"line": "C 1s", "atom": "C2", "which_is": "C in GaMe3, bonded to 3 H and Ga", "atoms_like_it_with_itself": 3, "bond_lengths_ang": {"H": [1.09, 1.09, 1.1], "Ga": [1.99]}, "height_over_the_clean_face's_outermost_heavy_atom_ang": 2.8, "binding_energy_eV": {"r²SCAN": 288.08, "HSE06": 288.07, "PBEsol": 288.16}, "shifts": [{"from": "free GaMe3's C bonded to 3 H and Ga", "eV": {"r²SCAN": -1.49, "HSE06": -1.53, "PBEsol": -1.52}, "initial-state_part_in_r²SCAN_eV": -0.45, "final-state_part_in_r²SCAN_eV": -1.04}], "in_r²SCAN": {"bader_charge_without_and_with_the_hole_e": [-0.39, -1.24], "species'_gain_of_bader_electrons_with_the_hole": 0.13, "range_of_the_like_atoms'_initial-state_shifts_from_this_one_eV": [-0.07, 0.0], "correction_for_the_hole's_images_already_included_eV": 2.25}}, {"line": "O 1s", "atom": "O3", "which_is": "surface O bonded to 5 Mg, and to Ga of the species", "atoms_like_it_with_itself": 1, "bond_lengths_ang": {"Mg": [2.16, 2.16, 2.16, 2.18, 2.3], "species Ga": [2.04]}, "height_over_the_clean_face's_outermost_heavy_atom_ang": 0.2, "binding_energy_eV": {"r²SCAN": 534.43, "HSE06": 534.3, "PBEsol": 534.57}, "shifts": [{"from": "the substrate's own line", "eV": {"r²SCAN": 0.56, "HSE06": 0.6, "PBEsol": 0.53}, "initial-state_part_in_r²SCAN_eV": 0.9, "final-state_part_in_r²SCAN_eV": -0.34}], "in_r²SCAN": {"bader_charge_without_and_with_the_hole_e": [-1.6, -0.93], "correction_for_the_hole's_images_already_included_eV": 2.01}}], "agreement_of_the_functionals": {"shifts_whose_sign_they_agree_on": 3, "shifts_whose_sign_they_disagree_on": 0, "their_mean_span": "0.05 eV, or 3% of the shifts' mean size"}, "clean_face's_top_atoms'_binding_energies_in_r²SCAN_eV": ["O bonded to 5 Mg, 0.0 Å deep: 533.71"], "structure": {"about": "In Å, with z along the outward normal. The atoms with lines are numbered, and the rest of the species and the slab's nearest atoms follow.", "cell_ang": [[11.866, 0.0, 0.0], [0.0, 11.866, 0.0], [0.0, 0.0, 19.0]], "atoms": ["Ga1 0.00 0.00 0.00", "C2 -0.63 -1.79 0.60", "O3 0.15 -0.15 -2.03", "H -1.60 -2.13 0.18", "H -0.81 -1.70 1.67", "H 0.08 -2.60 0.45", "C 1.80 0.59 0.61", "H 1.71 0.77 1.68", "H 2.16 1.54 0.19", "H 2.60 -0.14 0.46", "C -1.37 1.40 0.43", "H -1.11 2.43 0.17", "H -2.40 1.20 0.13", "H -1.37 1.36 1.53", "Mg -1.36 -1.68 -2.19", "Mg 1.68 -1.67 -2.23", "Mg 1.68 1.37 -2.20", "Mg -1.38 1.39 -2.17", "Mg 0.15 -0.14 -4.33", "O 0.16 2.82 -2.21", "O 0.17 -3.12 -2.23", "O 3.13 -0.16 -2.23", "O -2.82 -0.16 -2.21", "O -2.82 -3.13 -2.20", "O 3.13 2.82 -2.20", "O -2.83 2.84 -2.22", "Mg -4.30 1.34 -2.24", "Mg -1.33 4.31 -2.24", "O -1.32 -1.62 -4.30", "O -1.32 1.32 -4.29", "O 1.63 1.32 -4.30", "O 1.63 -1.62 -4.30", "Mg 4.61 1.33 -2.24", "Mg -1.33 -4.61 -2.24"]}, "run_times": ["the ground state of a slab in VASP, in PBEsol and then r²SCAN and then HSE06, with its answer to a field (109 atoms): 891 s on 16 vCPUs (AMD EPYC).", "a core hole of a slab in VASP, in PBEsol and then r²SCAN and then HSE06, 3 runs (109 atoms): 269 to 425 s each on 16 vCPUs (AMD EPYC, Intel Xeon)."]}